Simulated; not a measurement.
{"formula": "Cs2UO2Cl4", "space_group": "C2/m", "property": "refractive index and optical absorption", "method": {"name": "r²SCAN+rVV10 by independent particles, moved to HSE06's gap, without excitons, local fields, phonons or spin–orbit coupling", "program": "dft", "known_error": "In our tests on 54 crystals with direct gaps over 1.2 eV, it missed the refractive index measured below the gap by 3% on average, while Abbe numbers were about a quarter too high, and absorption near the edge was often only half the measured."}, "notes": ["With an empty 5f shell, the real absorption can begin far under HSE06's gap. UO₃'s begins about 1 eV under it (Wei et al., Chem. Sci. 16, 6744, 2025), and uranyl salts absorb from 2.5 eV (Skrodzki et al., Sci. Rep. 8, 11629, 2018), though our HSE06 gives UO₂F₂ a gap of 5.0 eV. If p, d or f levels of uranium form a band edge, spin–orbit coupling mixes them, which can brighten a weak or forbidden transition, though not one that parity forbids, and can shrink the spread between polarisations. r²SCAN+rVV10 misplaces the f levels of uranium, so the transitions from or to them are unreliable.", "The onsets share the error of HSE06's gap.", "The remaining notes are on the crystal's structure and ground state.", "Where empty 5f levels set the gap, that in r²SCAN+rVV10 can be far narrower than a hybrid functional's, and we haven't tested it against measurement.", "With spin–orbit coupling a gap in r²SCAN+rVV10 is usually too narrow, so it needn't be nearer the real one than the gap without."], "caution": "Some of these results are doubtful; see the notes after them.", "structure": {"cell": {"a": 11.818, "b": 7.581, "c": 5.805, "beta": 101.41}, "sites": [["Cs", "4i", 0.3331, 0, 0.6756], ["U", "2a", 0, 0, 0], ["O", "4i", 0.1206, 0, 0.2394], ["Cl", "8j", 0.1009, 0.2543, 0.7945]], "relaxed_in": "r²SCAN+rVV10", "starting_structure": "a measured one from the Crystallography Open Database"}, "values": {"refractive_index_at_long_wavelengths": 1.72, "electronic_permittivity": 2.97, "refractive_index_at_589_nm": 1.75, "refractive_index_at_589_nm_by_polarisation": {"at 44° from c": 1.73, "at 33° from a": 1.76, "along b": 1.77}, "birefringence_at_long_wavelengths": 0.021, "birefringence_at_589_nm": 0.037, "abbe_number": 34, "onset_of_direct_absorption_at_1_per_μm_eV": 4.35, "onset_above_band_gap_eV": 0.18, "onset_of_direct_absorption_at_10_per_μm_eV": 4.5, "direct_absorption_at_589_nm_per_μm": 0, "efficiency_of_an_ideal_solar_cell_0.5_μm_thick_by_direct_absorption_percent": 0.0}, "measured": ["Measured: refractive index 1.608 (at 589 nm, least principal value).", "Measured: refractive index 1.614 (at 589 nm, least principal value).", "Measured: refractive index 1.674 (at 589 nm, middle principal value)."], "ground_state": {"method": "r²SCAN+rVV10", "program": "dft", "energy_above_hull_meV_per_atom": 0, "magnetic_order": "none"}, "notes_on_the_results": {"notes": ["Every transition is moved up by 1.62 eV, which makes the least direct gap 4.19 eV, as in HSE06. The band gap in HSE06 is 4.17 eV, and without phonons nothing is absorbed between the two.", "The transition across r²SCAN+rVV10's least direct gap, at Γ, is forbidden or nearly so: its Kane energy 2|p|²/m is under 0.01 eV. No transition at that point up to 3.0 eV higher has a mean Kane energy of 1 eV.", "Some polarisation reaches 1 per μm at 4.33 eV, and at 4.80 eV all of them do, a spread of 0.47 eV. The first polarisation lies at 37° from c and the last at 50° from a, 88° apart.", "Up to 11 eV, the mean ε₂, smoothed, has 5 peaks, of which the lowest in energy and the most prominent are 1.9 at 4.8 eV, 1.3 at 6.2 eV, 1.6 at 8.3 eV and 3.4 at 9.3 eV.", "Spin–orbit coupling, which is left out, narrows the least direct gap by 0.33 eV, and may move the onsets by as much.", "A uranyl group also absorbs light from about 2.5 eV (Skrodzki et al., 2018, Sci. Rep. 8, 11629), by an excitation within the group, which a band gap leaves out."]}, "run_times": {"this_property": ["HSE06 single point with band energies (9 atoms, 36 k-points, bands at 5 k-points): 80 s on 16 vCPUs (AMD EPYC).", "r²SCAN+rVV10 single point with independent-particle optics, 2 runs (9 atoms, 64 k-points): 25 s (1 k-point for the optics, 32 empty bands) and 4.3 min (58 empty bands) on 4 vCPUs (AMD EPYC).", "Together these used 40 vCPU-minutes."]}}